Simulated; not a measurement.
{"material": "amorphous B₀.₉Si₀.₁O₁.₅₅ on 4H-SiC", "family": "amorphous insulators on GaN and silicon carbide", "design": {"channel": "4H-SiC", "host": "B", "guest": "Si", "share": 0.1, "nitrogen": 0}, "what": "one cell of amorphous B₀.₉Si₀.₁O₁.₅₅", "formula": "B46O79Si5", "method": "Quenched from the melt with the learned potential PET-MAD, which also gave the vibrations, and relaxed with its cell in r²SCAN (our DFT code). The gap with vibrations is from one snapshot, so its difference from the gap at rest is noisy. A gap is at Γ. It passes over one filled level for every 20 anions, and up to as many empty ones that are spread over fewer than ten atoms. The optical permittivity is from r²SCAN in VASP.", "check_against_measurements": {"summary": "Barriers for holes were compared with 18 photoemission values from three groups, mostly of simple oxides on GaN. A change of insulator within one group's values was 0.63 eV off, against 1.03 eV for predicting no change, but among the metal oxides alone it was hardly better than predicting no change. Barriers for electrons failed the same check (1.6 eV off, no better than no change), and oxynitrides, the interface's own dipole and the other properties are unchecked.", "properties": {"barrier for holes": {"bar": "missed, with an error in a change of 0.63 eV, where 0.5 was allowed and predicting no change gives 1.03", "least_change_taken_as_resolved": "0.65 eV"}}, "failed": {"barrier for electrons": "an error in a change of 1.63 eV, against a bar of 0.50 and 1.60 for predicting no change"}}, "known_limit": "Against 12 measured cases on GaN and SiC, ten of this method's conduction edges were within about 0.8 eV, as often high as low. MgO's was about 3 eV too low, and that of an oxide of Al and Ti 1.5 eV too high. So a change in the barrier for electrons between insulators was no better than predicting none.", "caveats": ["By our own rule, a cell is partly crystallised if its cations' strongest Bragg peak is over half a perfect crystal's. Glassy ones have 0.15 to 0.4 of it, and some lie between.", "The hybrid's gaps of these glasses can miss those of real films by about 2 eV either way. Silica's is 9.9 eV against a measured 8.9 (Afanas'ev and Stesmans, 2000), and MgO's barriers on GaN are 2.3 eV for holes and 0.1 for electrons, against a measured 1.2 and 2.8 (Supardan and colleagues, 2019)."], "quench_ps": 14.1, "partly_crystallised": false, "density_g_cm3": 1.577, "optical_permittivity_zz": 1.941, "gap_ev": {"r2scan": 6.584, "hse06": 7.578, "dielectric_dependent_pbe0": 10.973, "dielectric_dependent_pbe0_with_vibrations": 10.587}, "cations": {"B": {"anions_around": 3.022, "median_bond_angstrom": 1.367}, "Si": {"anions_around": 4.0, "median_bond_angstrom": 1.619}}, "largest_force_left_ev_angstrom": 0.027, "structure_from_learned_potential": {"lattice_angstrom": [[12.629, 0.0, 0.0], [0.0, 12.629, 0.0], [0.0, 0.0, 12.629]], "sites_fractional": [["Si", 0.5666, 0.7325, 0.3606], ["O", 0.5263, 0.4558, 0.4319], ["O", 0.4799, 0.5781, 0.8396], ["B", 0.9787, 0.571, 0.5954], ["B", 0.5256, 0.9016, 0.602], ["B", 0.8835, 0.5468, 0.1497], ["O", 0.2782, 0.2262, 0.8295], ["O", 0.7918, 0.5031, 0.187], ["Si", 0.6373, 0.801, 0.1556], ["O", 0.2439, 0.0827, 0.715], ["O", 0.9961, 0.4869, 0.5287], ["B", 0.1548, 0.8197, 0.1784], ["O", 0.4681, 0.8125, 0.5838], ["O", 0.7553, 0.5777, 0.6701], ["Si", 0.9764, 0.2033, 0.2436], ["O", 0.4252, 0.2109, 0.2943], ["O", 0.599, 0.7161, 0.867], ["O", 0.9303, 0.8688, 0.0088], ["B", 0.4059, 0.7816, 0.5002], ["O", 0.491, 0.3603, 0.5876], ["O", 0.3293, 0.4512, 0.6918], ["O", 0.4627, 0.417, 0.1581], ["B", 0.3556, 0.3071, 0.8699], ["O", 0.0097, 0.2231, 0.9721], ["O", 0.4492, 0.7434, 0.4097], ["B", 0.9871, 0.4108, 0.2378], ["O", 0.0411, 0.5866, 0.6829], ["B", 0.237, 0.3356, 0.1141], ["O", 0.2985, 0.879, 0.9404], ["O", 0.5897, 0.4508, 0.9245], ["B", 0.6967, 0.938, 0.6895], ["O", 0.1777, 0.8158, 0.2839], ["B", 0.0334, 0.8529, 0.0388], ["B", 0.7981, 0.6972, 0.0703], ["Si", 0.4057, 0.3504, 0.6792], ["B", 0.6729, 0.5102, 0.6607], ["O", 0.8263, 0.1872, 0.9492], ["B", 0.5078, 0.0526, 0.4571], ["B", 0.7617, 0.2707, 0.943], ["O", 0.8794, 0.1232, 0.2655], ["B", 0.5548, 0.4269, 0.5308], ["B", 0.6495, 0.7408, 0.9581], ["B", 0.5085, 0.0184, 0.9161], ["O", 0.4445, 0.3098, 0.7918], ["B", 0.4224, 0.1816, 0.009], ["O", 0.0566, 0.4067, 0.3219], ["O", 0.0526, 0.8326, 0.1437], ["O", 0.0512, 0.166, 0.1461], ["B", 0.3816, 0.2204, 0.1953], ["O", 0.9764, 0.5036, 0.1837], ["O", 0.4603, 0.149, 0.4674], ["O", 0.0965, 0.3315, 0.4904], ["O", 0.7538, 0.014, 0.3505], ["B", 0.2327, 0.8687, 0.5205], ["O", 0.6092, 0.4853, 0.7426], ["B", 0.8843, 0.9597, 0.9734], ["B", 0.6642, 0.3751, 0.9302], ["B", 0.9316, 0.87, 0.4006], ["B", 0.4029, 0.2102, 0.397], ["B", 0.928, 0.1527, 0.9603], ["B", 0.2182, 0.8479, 0.0034], ["B", 0.0717, 0.232, 0.0602], ["O", 0.558, 0.7348, 0.2326], ["O", 0.6473, 0.4651, 0.2939], ["O", 0.4408, 0.0965, 0.944], ["B", 0.1129, 0.8328, 0.3681], ["O", 0.9356, 0.968, 0.3522], ["O", 0.4324, 0.1673, 0.1166], ["O", 0.6422, 0.9203, 0.2026], ["O", 0.7552, 0.7474, 0.1571], ["O", 0.6397, 0.8349, 0.3932], ["B", 0.7076, 0.991, 0.8837], ["O", 0.7513, 0.7054, 0.9727], ["O", 0.4745, 0.9199, 0.8863], ["O", 0.508, 0.9927, 0.5462], ["O", 0.2367, 0.8187, 0.1071], ["B", 0.1161, 0.5123, 0.7092], ["B", 0.7905, 0.8415, 0.5532], ["O", 0.1877, 0.5293, 0.7861], ["O", 0.7517, 0.7491, 0.5966], ["O", 0.2492, 0.9348, 0.6051], ["O", 0.1189, 0.4179, 0.6525], ["O", 0.2982, 0.7848, 0.5038], ["B", 0.3752, 0.4674, 0.1089], ["O", 0.6163, 0.5374, 0.1241], ["O", 0.3894, 0.2766, 0.9733], ["B", 0.2748, 0.4631, 0.7885], ["O", 0.3193, 0.2435, 0.6414], ["B", 0.6864, 0.5023, 0.2001], ["O", 0.777, 0.9622, 0.9616], ["O", 0.7396, 0.9741, 0.7811], ["B", 0.5135, 0.5073, 0.1177], ["O", 0.0434, 0.2198, 0.3527], ["O", 0.1495, 0.8861, 0.4561], ["O", 0.8556, 0.8387, 0.4682], ["B", 0.2771, 0.1818, 0.7372], ["O", 0.5943, 0.9046, 0.6847], ["B", 0.4942, 0.6831, 0.8605], ["O", 0.9019, 0.6421, 0.5721], ["O", 0.8837, 0.6319, 0.0835], ["B", 0.5973, 0.5151, 0.3735], ["O", 0.3014, 0.4083, 0.8748], ["O", 0.9326, 0.3207, 0.2091], ["B", 0.0661, 0.3198, 0.3871], ["O", 0.427, 0.5593, 0.0724], ["O", 0.9483, 0.0468, 0.9604], ["O", 0.2845, 0.2666, 0.1823], ["O", 0.5955, 0.7959, 0.0353], ["O", 0.5493, 0.0212, 0.3632], ["O", 0.6954, 0.3168, 0.0197], ["O", 0.7326, 0.3306, 0.8543], ["O", 0.01, 0.8011, 0.3724], ["O", 0.615, 0.0385, 0.911], ["B", 0.8562, 0.0347, 0.3234], ["B", 0.3948, 0.8495, 0.9023], ["O", 0.6512, 0.4636, 0.5652], ["B", 0.0706, 0.4126, 0.5561], ["B", 0.294, 0.2054, 0.5363], ["O", 0.7614, 0.9341, 0.6008], ["B", 0.5614, 0.5068, 0.8354], ["O", 0.3202, 0.2618, 0.4485], ["O", 0.1449, 0.3108, 0.0629], ["O", 0.4082, 0.7455, 0.8736], ["B", 0.2445, 0.0404, 0.6158], ["O", 0.6159, 0.6203, 0.396], ["O", 0.248, 0.1086, 0.5303], ["Si", 0.6479, 0.948, 0.3279], ["O", 0.1152, 0.8568, 0.9679], ["B", 0.8026, 0.6549, 0.6104], ["O", 0.2741, 0.4377, 0.1021]]}, "structure_after_r2scan": {"lattice_angstrom": [[12.659, -0.489, 0.294], [-0.489, 12.227, 0.405], [0.294, 0.405, 12.976]], "sites_fractional": [["Si", 0.5613, 0.7034, 0.3683], ["O", 0.5608, 0.3991, 0.4424], ["O", 0.4777, 0.5801, 0.8247], ["B", 0.0103, 0.5993, 0.631], ["B", 0.5174, 0.8893, 0.5962], ["B", 0.8829, 0.5789, 0.158], ["O", 0.2688, 0.1805, 0.8333], ["O", 0.7933, 0.5322, 0.2131], ["Si", 0.6309, 0.7928, 0.1612], ["O", 0.2325, 0.041, 0.7173], ["O", 0.0046, 0.5187, 0.5611], ["B", 0.1413, 0.8443, 0.1731], ["O", 0.4501, 0.8055, 0.5692], ["O", 0.784, 0.5421, 0.6721], ["Si", 0.965, 0.2343, 0.2592], ["O", 0.4079, 0.2183, 0.2959], ["O", 0.5921, 0.7168, 0.8818], ["O", 0.9241, 0.8861, 0.0056], ["B", 0.3949, 0.765, 0.4901], ["O", 0.5189, 0.3086, 0.6043], ["O", 0.3673, 0.4267, 0.6837], ["O", 0.4811, 0.4034, 0.1176], ["B", 0.3439, 0.2707, 0.8689], ["O", 0.992, 0.2601, 0.9922], ["O", 0.4427, 0.7067, 0.4176], ["B", 0.9825, 0.4512, 0.2498], ["O", 0.0957, 0.6121, 0.6913], ["B", 0.2455, 0.3411, 0.1027], ["O", 0.2925, 0.873, 0.929], ["O", 0.6044, 0.4671, 0.8966], ["B", 0.6777, 0.9193, 0.6911], ["O", 0.1626, 0.8361, 0.2755], ["B", 0.0255, 0.8756, 0.0366], ["B", 0.7945, 0.7157, 0.0654], ["Si", 0.4236, 0.3136, 0.6864], ["B", 0.6882, 0.4887, 0.6568], ["O", 0.8421, 0.2142, 0.8965], ["B", 0.5035, 0.0403, 0.4519], ["B", 0.7726, 0.2904, 0.8977], ["O", 0.8615, 0.1527, 0.2921], ["B", 0.5858, 0.3795, 0.5417], ["B", 0.6414, 0.7441, 0.9675], ["B", 0.5109, 0.0168, 0.9248], ["O", 0.4427, 0.2698, 0.8011], ["B", 0.4092, 0.165, 0.0227], ["O", 0.0411, 0.4503, 0.3362], ["O", 0.0412, 0.8591, 0.1404], ["O", 0.0306, 0.1921, 0.1619], ["B", 0.3699, 0.2214, 0.1984], ["O", 0.9769, 0.5472, 0.1915], ["O", 0.456, 0.1353, 0.4563], ["O", 0.081, 0.3613, 0.4959], ["O", 0.7353, 0.0111, 0.353], ["B", 0.2214, 0.8505, 0.5092], ["O", 0.5982, 0.503, 0.7144], ["B", 0.8797, 0.978, 0.9695], ["B", 0.6756, 0.3911, 0.896], ["B", 0.918, 0.8841, 0.4101], ["B", 0.3984, 0.2055, 0.3982], ["B", 0.9239, 0.183, 0.9554], ["B", 0.2098, 0.8633, 0.9981], ["B", 0.0596, 0.256, 0.072], ["O", 0.5612, 0.7059, 0.2428], ["O", 0.6253, 0.4642, 0.2796], ["O", 0.444, 0.0808, 0.9703], ["B", 0.0969, 0.8429, 0.3605], ["O", 0.9173, 0.9936, 0.3786], ["O", 0.418, 0.1609, 0.1282], ["O", 0.6294, 0.9123, 0.2078], ["O", 0.7524, 0.7593, 0.1519], ["O", 0.6312, 0.8153, 0.3948], ["B", 0.7007, 0.9938, 0.8759], ["O", 0.7459, 0.7224, 0.9735], ["O", 0.4775, 0.9166, 0.8914], ["O", 0.5241, 0.9911, 0.5453], ["O", 0.2244, 0.8425, 0.1021], ["B", 0.1641, 0.5306, 0.6988], ["B", 0.788, 0.828, 0.5703], ["O", 0.2421, 0.5324, 0.7655], ["O", 0.7605, 0.7279, 0.6231], ["O", 0.2343, 0.9027, 0.5991], ["O", 0.1511, 0.4422, 0.6374], ["O", 0.2899, 0.777, 0.4788], ["B", 0.4014, 0.4673, 0.0792], ["O", 0.6442, 0.533, 0.1065], ["O", 0.3627, 0.2491, 0.9758], ["B", 0.304, 0.4446, 0.7718], ["O", 0.3235, 0.2134, 0.6505], ["B", 0.6892, 0.5105, 0.1991], ["O", 0.7773, 0.9725, 0.9434], ["O", 0.7139, 0.9602, 0.7783], ["B", 0.5416, 0.5022, 0.091], ["O", 0.0346, 0.2539, 0.3598], ["O", 0.1363, 0.87, 0.4536], ["O", 0.8529, 0.8294, 0.484], ["B", 0.2705, 0.1417, 0.7425], ["O", 0.5756, 0.8771, 0.6816], ["B", 0.4883, 0.6801, 0.8667], ["O", 0.9326, 0.6691, 0.6395], ["O", 0.8797, 0.6542, 0.077], ["B", 0.6011, 0.4865, 0.3775], ["O", 0.2977, 0.375, 0.8559], ["O", 0.9313, 0.3558, 0.2206], ["B", 0.052, 0.3556, 0.397], ["O", 0.4638, 0.5658, 0.0507], ["O", 0.9416, 0.0752, 0.9704], ["O", 0.2804, 0.2731, 0.179], ["O", 0.5869, 0.7892, 0.0468], ["O", 0.5296, 0.997, 0.3612], ["O", 0.7269, 0.3442, 0.9791], ["O", 0.7207, 0.3376, 0.8142], ["O", 0.9901, 0.8269, 0.3589], ["O", 0.6173, 0.0485, 0.9105], ["B", 0.8385, 0.0519, 0.3419], ["B", 0.3909, 0.8427, 0.9044], ["O", 0.6789, 0.4261, 0.574], ["B", 0.0783, 0.442, 0.563], ["B", 0.2974, 0.1881, 0.547], ["O", 0.7493, 0.9192, 0.6068], ["B", 0.5622, 0.5188, 0.8115], ["O", 0.3286, 0.2561, 0.4631], ["O", 0.1497, 0.3231, 0.0606], ["O", 0.4015, 0.7358, 0.8833], ["B", 0.2336, 0.009, 0.6182], ["O", 0.6083, 0.5911, 0.4109], ["O", 0.2429, 0.0899, 0.5381], ["Si", 0.6331, 0.9349, 0.3291], ["O", 0.1093, 0.8795, 0.9659], ["B", 0.8255, 0.6458, 0.6428], ["O", 0.2978, 0.4432, 0.0758]]}, "run_times": ["r²SCAN and HSE06 on the channel's crystal in our DFT code (8 atoms): 8 s on 16 vCPUs (Intel Xeon).", "melt, quench and vibrations of the glass with PET-MAD, 6 runs (130 atoms): 2,673 to 3,858 s each on 4 vCPUs (AMD EPYC).", "r²SCAN relaxation of the glass in our DFT code, 6 runs (130 atoms): 301 to 851 s each on 16 vCPUs (AMD EPYC).", "levels of the glass in our DFT code, once with HSE06 and twice with dielectric-dependent PBE0, 6 runs (130 atoms): 257 to 444 s each on 16 vCPUs (AMD EPYC).", "melt and quench of the insulator on the channel with PET-MAD, 10 runs (300 atoms): 633 to 1,899 s each on 16 vCPUs (AMD EPYC, Intel Xeon).", "r²SCAN relaxation of the stack in our DFT code, 10 runs (396 atoms): 309 to 630 s each on 16 vCPUs (Intel Xeon)."]}